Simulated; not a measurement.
{"formula": "CoSb3", "space_group": "Im-3", "property": "the optical frequencies, with the atoms that move in each", "method": {"name": "lattice dynamics at Γ, starting from the crystal as relaxed in AM05", "program": "VASP 6.6.1", "run_in": "AM05", "as_run": ["VASP calculated the vibrations at Γ from displacements in AM05, for the relaxed crystal."], "in_general": "The harmonic frequencies at the zone centre of the primitive cell are calculated in the ground state's own method and magnetic order, for a metal or an insulator. They leave out the longitudinal shift, anharmonicity and the rest of the zone, so they can't show that a crystal is stable. Against 15 or more crystals' measurements, r²SCAN's and HSE06's highest frequency was typically 2 or 3% off, more if soft. Our DFT code gives the force constants, or VASP the forces on displaced atoms, from which our own scripts take them. The scripts impose the crystal's symmetry and the acoustic sum rule, and find the modes."}, "notes": ["VASP calculated the vibrations at Γ from displacements in AM05, for the relaxed crystal."], "values": {"lowest_optical_vibration_at_Γ_in_cm⁻¹": 79, "highest_vibration_at_Γ_without_the_longitudinal_shift_in_cm⁻¹": 277}, "structure": {"cell": {"a": 8.975}, "sites": [["Co", "8c", 0.25, 0.25, 0.25], ["Sb", "24g", 0, 0.1599, 0.3333]], "relaxed_in": "AM05", "starting_structure": "a measured one from the Crystallography Open Database"}, "notes_on_the_results": {"notes": ["Optical vibrations at Γ in cm⁻¹, each with the element that has the largest share of its kinetic energy: 79 (×3, 98% Sb), 84 (×3, 100% Sb), 109 (×3, 100% Sb), 112 (79% Sb), 119 (×3, 89% Sb), 131 (×2, 80% Sb), 133 (×2, 100% Sb), 144 (×3, 96% Sb), 147 (100% Sb), 156 (×3, 100% Sb), 173 (×3, 91% Sb), 178 (100% Sb), 183 (×2, 100% Sb), 185 (×3, 100% Sb), 248 (×3, 86% Co), 254 (79% Co), 259 (×3, 90% Co), 270 (×2, 80% Co), 277 (×3, 85% Co). In a polar crystal these are the transverse frequencies.", "Each element's frequency in cm⁻¹, if one of its atoms moved in every primitive cell, all in step, with the other atoms held, as a root mean square over sites and directions: Co 246 and Sb 144. The root mean square of all the frequencies at Γ, with the three acoustic ones as zero, is 175 cm⁻¹."]}, "run_times": {"this_calculation": ["VASP, AM05 forces in one displaced cell for Γ phonons, 6 runs (16 atoms, 5×5×5 k-mesh): 8.5 to 21 min each on 16 vCPUs, summing to 87 min."]}}